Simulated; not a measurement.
{"formula": "ZnAl4", "space_group": "I4/m", "property": "relaxed structure and formation energy", "method": {"name": "r²SCAN", "program": "dft", "known_error": "On alloys and other crystals with few anions or none in our tests, it missed measured formation enthalpies by 0.05 eV per atom and volumes by 1.5% on average. Its competing phases and elements may have used any of our builds. Put on one zero, their energies agreed within 0.13 meV per atom in nine of ten, but about one magnetic run in fifty ended in another state."}, "notes": ["A learned potential took the relaxation's first steps, and DFT finished it. No distortion of lower symmetry was looked for, except any that an order of spins or orbitals brings, so the crystal may be unstable against one.", "The hull is built from a list of measured and predicted phases of these elements, in the same method. Most of those were relaxed by a learned potential and then loosely by DFT, which in a few left the potential's cell as it was.", "The states at the Fermi level are averaged over about 0.1 eV.", "The formation energy is relative to hcp Zn and fcc Al."], "caution": "Some of these results are doubtful; see the notes after them.", "structure": {"cell": {"a": 6.303, "c": 3.967}, "sites": [["Zn", "2a", 0, 0, 0], ["Al", "8h", 0.2004, 0.3991, 0]], "relaxed_in": "r²SCAN", "before_relaxation": {"source": "a calculated one from the Alexandria database", "space_group": "I4/m", "cell": {"a": 6.352, "c": 4.042}, "sites": [["Zn", "2a", 0, 0, 0], ["Al", "8h", 0.1993, 0.3987, 0]]}}, "values": {"formation_energy_eV_per_atom": 0.031, "energy_above_hull_meV_per_atom": 31, "cohesive_energy_eV_per_atom": 3.14, "band_gap_eV": 0.0, "states_at_fermi_level_per_eV_per_atom": 0.35, "unenhanced_sommerfeld_coefficient_mJ_per_K2_per_mol_of_atoms": 0.81, "density_g_per_cm3": 3.65, "volume_Å3_per_atom": 15.76, "magnetic_order": "none", "dimensions_of_bonding": 3, "is_polar": false, "nearest_neighbours_Å": {"Al–Al": 2.8, "Zn–Al": 2.81}, "neighbours": {"Zn": "12 Al at 2.81 Å [cuboctahedron]", "Al": "9 Al (2 at 2.80, 6 at 2.82 and 1 at 2.83 Å) and 3 Zn at 2.81 Å [cuboctahedron]"}, "shortest_distances_of_other_pairs_Å": {"Zn–Zn": 3.97}, "lowest_mixture_of_other_formulas": [{"formula": "Al", "share_of_atoms": 0.8}, {"formula": "Zn", "share_of_atoms": 0.2}], "energy_above_that_mixture_meV_per_atom": 31}, "notes_on_the_results": {"notes": ["Another structure of this formula, one from Alexandria in space group R-3m, lies 13 meV per atom below the crystal. That structure has a formation energy of 0.018 eV per atom and 15.7 Å³ per atom, and is listed with 5 atoms in its primitive cell. On its own mesh of k-points, that structure's gap is zero in r²SCAN.", "No moments survive from a start with parallel spins."]}, "run_times": {"relaxation_and_ground_state": ["The learned potential PET-MAD, first guess at the structure, which DFT may not use (5 atoms): 12 s on 4 vCPUs (AMD EPYC).", "r²SCAN single point, 4 runs (5 atoms): from 3 s (384 k-points, light settings) to 10 s (384 k-points, spin-polarised, light settings) on 4 vCPUs, summing to 30 s.", "r²SCAN relaxation (5 atoms, 500 k-points, 5 steps): 5 s on 4 vCPUs (AMD EPYC).", "r²SCAN single point with band energies (5 atoms, 640 k-points, bands at 366 k-points): 10 s on 4 vCPUs (Intel Xeon).", "Together these used 3.8 vCPU-minutes."]}}